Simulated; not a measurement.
{"formula": "La2MgPd3Zn4", "space_group": "P-4m2", "property": "electric field gradients and quadrupole couplings", "method": {"name": "r²SCAN", "program": "our DFT code", "known_error": "In our tests on 74 crystals, 83 quadrupole couplings of various elements lay typically 10% from the measured ones, and within 25% four times in five, though small ones can be far off."}, "notes": ["The gradients are for atoms at rest. Vzz is the tensor's principal value of largest size. A coupling is the size of eQVzz/h, for the isotope's tabulated quadrupole moment Q (Stone, IAEA, INDC(NDS)-0833, 2021). A site's number counts its element's sites in the structure's order."], "caution": "Some of these results are doubtful; see the notes after them.", "values": {"sites": {"La": {"Vzz_1e21_V_per_m2": 2.66, "asymmetry": 0.43, "Vzz_axis": "along c", "isotope": "139La", "quadrupole_coupling_size_MHz": 13.2, "highest_NQR_line_MHz": 2.78}, "Mg": {"Vzz_1e21_V_per_m2": -0.32, "asymmetry": 0.0, "isotope": "25Mg", "quadrupole_coupling_size_MHz": 1.54, "highest_NQR_line_MHz": 0.463}, "Pd1": {"Vzz_1e21_V_per_m2": -5.72, "asymmetry": 0.0, "isotope": "105Pd", "quadrupole_coupling_size_MHz": 91.2, "highest_NQR_line_MHz": 27.4}, "Pd2": {"Vzz_1e21_V_per_m2": -7.89, "asymmetry": 0.04, "isotope": "105Pd", "quadrupole_coupling_size_MHz": 126, "highest_NQR_line_MHz": 37.8}, "Zn1": {"Vzz_1e21_V_per_m2": -0.97, "asymmetry": 0.0, "isotope": "67Zn", "quadrupole_coupling_size_MHz": 2.86, "highest_NQR_line_MHz": 0.857}, "Zn2": {"Vzz_1e21_V_per_m2": -0.8, "asymmetry": 0.0, "isotope": "67Zn", "quadrupole_coupling_size_MHz": 2.36, "highest_NQR_line_MHz": 0.707}, "Zn3": {"Vzz_1e21_V_per_m2": -4.25, "asymmetry": 0.93, "isotope": "67Zn", "quadrupole_coupling_size_MHz": 12.5, "highest_NQR_line_MHz": 3.36}}}, "structure": {"cell": {"a": 4.115, "c": 11.742}, "sites": [["La", "2g", 0, 0.5, 0.265], ["Mg", "1a", 0, 0, 0], ["Pd", "1b", 0.5, 0.5, 0], ["Pd", "2g", 0, 0.5, 0.6342], ["Zn", "1c", 0.5, 0.5, 0.5], ["Zn", "1d", 0, 0, 0.5], ["Zn", "2g", 0, 0.5, 0.8565]], "relaxed_in": "r²SCAN", "starting_structure": "a calculated one from the Alexandria database"}, "ground_state": {"method": "r²SCAN", "program": "our DFT code", "energy_above_hull_meV_per_atom": 54, "magnetic_order": "none"}, "notes_on_the_results": {"notes": ["The gradient at Pd1 and Pd2 is what is left of large parts that cancel. In our repeats of gradients over 0.3 × 10²¹ V/m² that passed our other checks, our DFT code's and VASP's sizes differed by over a quarter at 3 of 36 sites of Pd and 12 of 55 of Pt.", "At Mg, Pd1, Pd2, Zn1, Zn2 and Zn3, a coarser mesh of k-points may change the gradient by up to a quarter, or by 0.04 × 10²¹ V/m² where it is small.", "Where the asymmetry is near 1, Vzz's sign and axis say little."]}, "run_times": {"this_property": ["Our DFT code, r²SCAN single point with electric field gradients, 2 runs (10 atoms): 19 s (968 k-points) and 29 s (1,960 k-points) on 16 vCPUs (AMD EPYC)."]}}